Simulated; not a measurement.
{"formula": "Tl2HgBr4", "space_group": "C2/m", "property": "relaxed structure and formation energy", "method": {"name": "r²SCAN+rVV10", "program": "our DFT code"}, "notes": ["A learned potential took the relaxation's first steps, and DFT finished it. No distortion of lower symmetry was looked for, except any that an order of spins or orbitals brings, so the crystal may be unstable against one.", "The values with spin–orbit coupling rest on a further run, with no atom moved. All the others leave it out. In our tests on six compounds, our DFT code and VASP differed by 0.01 eV per atom on average in the coupling's effect on the formation energy.", "The hull is built from a list of measured and predicted phases of these elements, in the same method. Most of those were relaxed by a learned potential and then loosely by DFT, which in a few left the potential's cell as it was.", "Without spin–orbit coupling, which lowers free atoms of Tl, Pb, Bi and Po, the cohesive energy is too high.", "A label such as Br1 counts that element's sites, in the structure's order.", "The formation energy is relative to hcp Tl, solid Hg and solid Br₂.", "Without spin–orbit coupling, the gap in r²SCAN+rVV10 of a halide of Tl or Pb is typically about 10% too narrow."], "values": {"formation_energy_eV_per_atom": -0.771, "energy_above_hull_meV_per_atom": 27, "cohesive_energy_eV_per_atom": 2.4, "band_gap_eV": 2.23, "gap_is_direct": true, "least_direct_gap_eV": 2.23, "density_g_per_cm3": 6.85, "volume_Å3_per_atom": 32.17, "magnetic_order": "none", "formation_energy_with_spin_orbit_eV_per_atom": -0.719, "band_gap_with_spin_orbit_eV": 2.15, "least_direct_gap_with_spin_orbit_eV": 2.15, "dimensions_of_bonding": 3, "is_polar": false, "nearest_neighbours_Å": {"Hg–Br": 2.59, "Tl–Br": 3.21}, "neighbours": {"Tl": "7 Br at 3.21 to 3.51 Å and 1 Tl at 3.76 Å [1 more Br at 4.03 Å]", "Hg": "6 Br (2 at 2.59 and 4 at 2.99 Å, the nearest two 180° apart)", "Br1": "1 Hg at 2.59 Å and 4 Tl (2 at 3.46 and 2 at 3.51 Å)", "Br2": "2 Hg at 2.99 Å and 3 Tl (2 at 3.21 and 1 at 3.23 Å)"}, "lowest_mixture_of_other_formulas": [{"formula": "Tl4HgBr6", "space_group": "P4/mnc", "share_of_atoms": 0.524, "formation_energy_eV_per_atom": -0.865, "structure_is_from": "the Materials Project"}, {"formula": "TlHgBr3", "space_group": "Pnma", "share_of_atoms": 0.476, "formation_energy_eV_per_atom": -0.725, "structure_is_by_analogy": true}], "energy_above_that_mixture_meV_per_atom": 27}, "structure": {"cell": {"a": 13.297, "b": 4.502, "c": 8.589, "beta": 118.85}, "sites": [["Tl", "4i", 0.3487, 0, 0.3104], ["Hg", "2a", 0, 0, 0], ["Br", "4i", 0.0532, 0, 0.333], ["Br", "4i", 0.3345, 0, 0.9245]], "relaxed_in": "r²SCAN+rVV10", "before_relaxation": {"source": "a calculated one from the Alexandria database", "space_group": "C2/m", "cell": {"a": 14.983, "b": 4.617, "c": 8.538, "beta": 118.89}, "sites": [["Tl", "4i", 0.3411, 0, 0.2822], ["Hg", "2a", 0, 0, 0], ["Br", "4i", 0.0275, 0, 0.3191], ["Br", "4i", 0.3335, 0, 0.8999]]}}, "notes_on_the_results": {"notes": ["Through its 7 Br, Tl shares faces with 3 Tl, edges with 4 Tl and 3 Hg, and corners with 4 Hg. Through its 6 Br, Hg shares edges with 6 Tl and 2 Hg, and corners with 8 Tl.", "The crystal's strongest bonds, judged by their lengths, formed layers before its relaxation, and now form a three-dimensional network. A bond that joins them, Tl–Br, has shortened from 3.78 to 3.51 Å.", "Another structure of this formula, one from Alexandria in space group P2_1/m, lies 12 meV per atom above the crystal.", "No moments survive from a start with parallel spins.", "The band gap is direct, at the zone-boundary point k = (1, 0, 0). Here k is in the reciprocal axes of the conventional cell."], "on_the_method": {"known_error": "On compounds with a large volume per atom in our tests, it missed measured formation enthalpies by 0.06 eV per atom and volumes by 1.7% on average. Its competing phases and elements may have used any of our builds. Put on one zero, their energies agreed within 0.13 meV per atom in nine of ten, but about one magnetic run in fifty ended in another state."}}, "run_times": {"relaxation_and_ground_state": ["The learned potential PET-MAD, first guess at the structure, which DFT may not use (7 atoms): 15 s on 4 vCPUs (AMD EPYC).", "Our DFT code, r²SCAN+rVV10 single point, 2 runs (7 atoms): 5 s (36 k-points) and 9 s (45 k-points, spin-polarised) on 4 vCPUs (AMD EPYC).", "Our DFT code, r²SCAN+rVV10 relaxation, 2 runs (7 atoms, 45 k-points): 7 s (2 steps) and 15 s (10 steps) on 4 vCPUs (AMD EPYC).", "Our DFT code, r²SCAN+rVV10 relaxation (7 atoms, 192 k-points, 2 steps): 10 s on 16 vCPUs (Intel Xeon).", "Our DFT code, r²SCAN+rVV10 single point with band energies (7 atoms, 45 k-points, bands at 89 k-points): 3 s on 16 vCPUs (AMD EPYC).", "Our DFT code, r²SCAN+rVV10 single point with band energies (7 atoms, 45 k-points, bands at 5 k-points): 5 s on 4 vCPUs (AMD EPYC).", "Our DFT code, r²SCAN+rVV10+SOC single point with band energies (7 atoms, 36 k-points, bands at 10 k-points): 8 s on 16 vCPUs (Intel Xeon).", "Together these used 9.3 vCPU-minutes."]}}